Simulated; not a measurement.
{"material": "amorphous SiO₂/largely crystalline HfO₂ with an oxide layer of 50% Ga and 50% Po", "family": "dipole layers between amorphous silica and largely crystalline hafnia", "design": {"dopant": "Ga", "codopant": "Po", "share": 50}, "added_cations_1e14_per_cm2": {"Ga": 3.63, "Po": 3.63}, "method": "Learned potentials made this structure. NEP89 quenched the two films, and PET-MAD relaxed them, and then, with every mass set to 25 u, melted the middle of the stack at 5000 K, held it at 3200 K for 4.5 ps, cooled it to 1400 K in 9 ps and then to 100 K, and relaxed it. r²SCAN at 500 eV (PAW, Γ point, dipole correction) then relaxed it for up to 12 steps, towards 0.12 eV/Å. Atoms tagged 0 stayed where the potentials put them, and those tagged 2 moved as one body. The undoped stacks' and crystalline oxides' values were calculated beforehand in the DFT code, with the same PAW files. A threshold shift is the vacuum step of a blank, which is the same stack with a layer of HfO₂, less this stack's.", "check_against_measurements": "This method missed its check: for six elements, differences between mean shifts were 0.32 V off, where 0.25 was allowed and predicting no change gives 0.44. That supports a large change's direction, and not its size. The other quantities are unchecked. No measured shift was compared for Ga. No measured shift was compared for Po.", "limits": "There is no silicon channel, gate metal or fixed charge, and the layer was put at the interface by hand. The potentials have no explicit long-range electrostatics. PET-MAD's energies favour large dipoles more than r²SCAN's do, so it probably exaggerates differences between layers. The slab's free faces can set its gap. The melt's height is fixed by an assumed volume for each oxide, which the added thickness mostly repeats.", "note": "This is one small glass. Its step scatters from glass to glass by 0.6 to 1.2 V, depending on the layer, so only the mean of many is a prediction. A state's shares are as the DFT code divides it among the atoms, and another division would give other shares.", "zero_of_the_shifts": "The blank only adds HfO₂ to HfO₂, which should shift nothing, yet its vacuum step lies 0.26 ± 0.05 V from that of the stack with no layer, for an unknown cause. So the zero of these shifts is unsure by about that much, and those from the blank were mostly more negative than the measured ones.", "threshold_shift_of_all_cells_V": {"mean": -0.516, "standard_error": 0.066, "cells": 127, "mean_from_the_stack_with_no_layer": -0.252}, "r2SCAN": {"vacuum_step_hafnia_less_silica_eV": -0.155, "slab_gap_eV": 1.791, "highest_filled_state_shares": {"O": 0.95, "Si": 0.0, "Hf": 0.04, "Po": 0.0, "Ga": 0.0}, "lowest_empty_state_shares": {"O": 0.44, "Si": 0.04, "Hf": 0.0, "Po": 0.52, "Ga": 0.0}, "threshold_shift_V": -1.262, "largest_force_left_eV_per_angstrom": 0.703, "dopants": {"Ga": {"effective_coordination_number": 3.95, "oxygen_bond_angstrom": 1.85, "share_of_its_oxygens_on_Si": 0.43, "share_of_its_oxygens_on_Hf": 0.43}, "Po": {"effective_coordination_number": 3.65, "oxygen_bond_angstrom": 2.064, "share_of_its_oxygens_on_Si": 0.6, "share_of_its_oxygens_on_Hf": 0.33}}, "Si_O_Si_bridges": 39, "oxygens_on_one_Si": 18, "O_O_bonds": 0}, "structure_from_the_learned_potentials": {"cell_angstrom": [10.5, 10.5, 29.0], "elements": "O O O O O O Si O O O O O Si Si O O Si O O Si O O Si Si O O O Si O Si Si O O O O O Si O O O Si O O Si Si Si O Si Si Si Si Si O O Si Si O O O O O Si O O Si O O O O O O O Hf O Hf Hf O Hf Hf Hf O Hf O O O O O O O Hf Hf O Hf Hf O O O O Hf O O O Hf O O O O Hf O O O O O Hf O O O Hf Hf Hf O Hf O O O Hf Hf O O O O O O O O O O Hf Hf O O O Hf O O Po O Ga Ga O O Po O O Ga O Po Ga Po O O O O O O O", "tags": "1101110100001111010000111111010101100110101000101111100111111001100000012111212122221221212121112122112121121112211121111222212211221222212111221111111111111111111111", "positions_angstrom": [[8.8, 2.32, 11.386], [1.362, 9.028, 16.16], [5.738, 10.232, 6.224], [10.371, 6.035, 11.709], [2.248, 5.235, 12.44], [2.159, 1.66, 9.484], [6.43, 6.566, 7.452], [0.106, 5.172, 14.188], [1.25, 0.537, 7.337], [0.655, 1.933, 5.217], [3.642, 8.702, 6.662], [6.142, 5.999, 8.974], [4.247, 3.454, 16.503], [4.12, 8.278, 10.314], [10.041, 1.374, 9.015], [2.351, 10.026, 12.816], [0.728, 7.141, 7.853], [3.857, 1.715, 13.223], [9.621, 7.134, 5.307], [8.644, 1.46, 8.192], [10.139, 5.967, 7.611], [3.02, 0.403, 5.544], [3.103, 6.588, 12.83], [7.71, 3.092, 10.516], [8.11, 4.612, 10.166], [4.891, 10.039, 12.355], [8.523, 7.191, 10.319], [0.648, 4.998, 12.67], [0.461, 9.756, 5.112], [7.283, 6.021, 10.244], [0.999, 1.764, 8.374], [3.423, 7.45, 11.507], [2.16, 6.698, 7.201], [0.686, 7.295, 9.479], [0.475, 3.44, 12.26], [4.944, 6.432, 6.738], [1.363, 0.512, 5.721], [7.598, 2.335, 9.092], [5.533, 7.825, 15.899], [7.773, 0.113, 7.966], [3.448, 0.639, 9.544], [8.379, 9.39, 5.795], [4.148, 10.016, 14.865], [7.14, 9.61, 6.852], [4.124, 10.233, 6.602], [3.674, 7.267, 7.373], [3.026, 3.325, 15.409], [10.28, 2.947, 6.202], [10.154, 7.317, 10.746], [10.306, 6.133, 15.484], [0.762, 9.886, 12.481], [3.771, 0.054, 13.395], [6.396, 2.969, 11.512], [0.056, 8.493, 7.258], [9.87, 8.713, 5.805], [10.042, 2.112, 12.383], [0.356, 0.816, 11.831], [0.107, 8.688, 11.553], [4.618, 5.034, 16.754], [10.414, 9.932, 18.378], [6.407, 10.345, 17.058], [9.252, 5.818, 6.255], [8.962, 2.128, 6.74], [5.721, 8.536, 10.506], [10.43, 9.104, 15.36], [9.746, 4.379, 5.611], [3.961, 7.389, 8.968], [6.796, 8.162, 7.516], [7.65, 5.815, 6.66], [4.055, 0.388, 8.095], [0.745, 3.134, 7.517], [4.513, 1.535, 10.384], [5.174, 6.72, 22.358], [8.584, 4.277, 19.976], [5.189, 0.59, 18.449], [8.781, 5.72, 18.466], [5.174, 2.836, 23.831], [6.834, 8.096, 19.756], [3.424, 4.132, 23.461], [1.604, 0.434, 18.524], [1.674, 2.836, 23.834], [6.925, 9.383, 23.459], [10.424, 0.353, 22.073], [6.924, 2.882, 21.877], [3.014, 7.24, 18.092], [5.176, 8.088, 23.829], [5.174, 0.028, 23.883], [1.885, 1.216, 16.629], [3.422, 2.881, 21.877], [1.563, 5.813, 18.62], [3.424, 9.382, 23.459], [8.302, 9.502, 19.447], [6.922, 4.132, 23.461], [10.407, 3.166, 19.817], [5.361, 9.508, 19.698], [1.724, 4.353, 20.15], [3.424, 0.354, 22.07], [6.931, 5.487, 14.714], [8.672, 6.718, 22.359], [10.428, 8.132, 21.873], [3.432, 10.077, 18.244], [8.879, 1.643, 20.153], [10.424, 9.38, 23.46], [1.789, 1.752, 20.081], [3.425, 5.604, 22.072], [10.408, 7.082, 18.381], [5.075, 4.345, 19.855], [1.674, 6.718, 22.357], [10.471, 1.935, 18.191], [5.082, 1.754, 20.236], [5.094, 7.084, 20.262], [8.674, 8.087, 23.83], [8.674, 0.029, 23.888], [6.751, 3.346, 19.836], [2.428, 3.998, 17.82], [6.93, 1.892, 18.436], [10.425, 2.88, 21.879], [8.764, 0.65, 18.25], [10.326, 8.47, 19.786], [3.434, 3.26, 19.741], [7.191, 7.037, 18.067], [5.175, 1.469, 22.359], [3.425, 8.131, 21.875], [1.674, 5.278, 23.884], [5.174, 5.278, 23.886], [6.285, 6.068, 16.448], [1.674, 1.468, 22.361], [8.675, 2.837, 23.834], [7.049, 10.469, 14.205], [7.162, 4.436, 17.78], [8.67, 5.278, 23.887], [6.923, 5.604, 22.072], [1.7, 6.987, 20.276], [6.928, 8.132, 21.874], [1.674, 8.086, 23.828], [6.926, 0.356, 22.071], [1.675, 0.027, 23.887], [3.473, 8.398, 19.72], [10.423, 4.132, 23.463], [4.213, 2.422, 17.877], [9.117, 5.617, 16.406], [8.656, 6.998, 20.251], [8.676, 1.469, 22.362], [10.422, 5.604, 22.073], [10.453, 4.535, 18.307], [1.209, 3.055, 16.372], [6.838, 8.027, 13.316], [7.058, 2.9, 16.746], [5.91, 9.574, 15.466], [0.021, 9.818, 13.908], [9.538, 1.911, 13.88], [2.858, 7.645, 15.864], [8.474, 1.875, 16.401], [2.147, 7.425, 13.849], [6.214, 6.286, 13.291], [1.692, 9.442, 20.002], [6.799, 9.524, 12.06], [8.559, 0.79, 14.912], [4.402, 2.996, 11.772], [6.372, 5.895, 11.54], [1.307, 6.155, 16.286], [4.414, 6.097, 13.592], [9.921, 7.622, 15.022], [9.324, 10.035, 16.092], [3.229, 9.668, 10.154], [5.566, 2.806, 15.767]]}, "structure_after_r2SCAN": {"cell_angstrom": [10.5, 10.5, 29.0], "elements": "O O O O O O Si O O O O O Si Si O O Si O O Si O O Si Si O O O Si O Si Si O O O O O Si O O O Si O O Si Si Si O Si Si Si Si Si O O Si Si O O O O O Si O O Si O O O O O O O Hf O Hf Hf O Hf Hf Hf O Hf O O O O O O O Hf Hf O Hf Hf O O O O Hf O O O Hf O O O O Hf O O O O O Hf O O O Hf Hf Hf O Hf O O O Hf Hf O O O O O O O O O O Hf Hf O O O Hf O O Po O Ga Ga O O Po O O Ga O Po Ga Po O O O O O O O", "tags": "1101110100001111010000111111010101100110101000101111100111111001100000012111212122221221212121112122112121121112211121111222212211221222212111221111111111111111111111", "positions_angstrom": [[8.312, 2.225, 11.484], [1.057, 9.176, 15.971], [5.738, 10.232, 6.224], [10.228, 6.287, 11.759], [1.969, 5.14, 12.311], [2.151, 1.685, 9.482], [6.43, 6.566, 7.452], [-0.05, 5.198, 14.174], [1.25, 0.537, 7.337], [0.655, 1.933, 5.217], [3.642, 8.702, 6.662], [6.142, 5.999, 8.974], [3.977, 3.482, 16.402], [3.945, 8.277, 10.316], [10.035, 1.383, 9.019], [2.114, 10.122, 12.721], [0.728, 7.141, 7.853], [3.522, 1.885, 13.091], [9.621, 7.134, 5.307], [8.644, 1.46, 8.192], [10.139, 5.967, 7.611], [3.02, 0.403, 5.544], [3.067, 6.299, 12.669], [7.493, 3.154, 10.449], [8.105, 4.628, 10.161], [4.718, 10.332, 12.293], [8.626, 7.228, 9.966], [0.36, 5.073, 12.615], [0.461, 9.756, 5.112], [7.399, 6.103, 10.167], [0.999, 1.764, 8.374], [3.242, 7.383, 11.466], [2.16, 6.698, 7.201], [0.776, 7.286, 9.47], [-0.072, 3.601, 12.126], [4.944, 6.432, 6.738], [1.363, 0.512, 5.721], [7.567, 2.376, 9.03], [4.956, 7.892, 16.07], [7.773, 0.113, 7.966], [3.429, 0.631, 9.538], [8.379, 9.39, 5.795], [3.832, 10.119, 14.766], [7.14, 9.61, 6.852], [4.124, 10.233, 6.602], [3.674, 7.267, 7.373], [2.71, 3.382, 15.37], [10.28, 2.947, 6.202], [10.134, 7.435, 10.625], [10.111, 6.188, 15.454], [0.532, 10.039, 12.346], [3.517, 0.222, 13.308], [6.058, 3.43, 11.214], [0.056, 8.493, 7.258], [9.87, 8.713, 5.805], [9.666, 2.192, 12.371], [0.105, 0.996, 11.79], [-0.015, 8.884, 11.31], [4.249, 5.067, 16.694], [10.101, 10.054, 18.338], [5.973, 10.404, 16.955], [9.252, 5.818, 6.255], [8.962, 2.128, 6.74], [5.505, 8.614, 10.557], [10.143, 9.149, 15.19], [9.746, 4.379, 5.611], [3.961, 7.389, 8.968], [6.796, 8.162, 7.516], [7.65, 5.815, 6.66], [4.055, 0.388, 8.095], [0.745, 3.134, 7.517], [4.483, 1.541, 10.35], [4.858, 6.876, 22.336], [8.254, 4.405, 19.913], [4.858, 0.683, 18.367], [8.483, 5.853, 18.42], [4.857, 2.992, 23.809], [6.533, 8.237, 19.741], [3.108, 4.288, 23.439], [1.288, 0.559, 18.508], [1.358, 2.992, 23.811], [6.609, 9.539, 23.437], [10.108, 0.509, 22.051], [6.608, 3.038, 21.855], [2.767, 7.323, 18.09], [4.86, 8.244, 23.807], [4.858, 0.184, 23.861], [1.543, 1.313, 16.6], [3.106, 3.037, 21.854], [1.265, 5.938, 18.596], [3.108, 9.538, 23.437], [7.986, 9.654, 19.448], [6.606, 4.288, 23.439], [10.136, 3.335, 19.812], [5.05, 9.647, 19.662], [1.44, 4.514, 20.16], [3.108, 0.51, 22.047], [6.58, 5.653, 14.804], [8.356, 6.874, 22.337], [10.111, 8.288, 21.85], [3.098, 10.152, 18.179], [8.54, 1.804, 20.153], [10.108, 9.536, 23.438], [1.485, 1.896, 20.062], [3.109, 5.76, 22.05], [10.11, 7.216, 18.332], [4.778, 4.478, 19.776], [1.357, 6.874, 22.335], [10.169, 2.078, 18.209], [4.758, 1.9, 20.191], [4.79, 7.232, 20.234], [8.358, 8.243, 23.808], [8.357, 0.185, 23.866], [6.43, 3.45, 19.815], [2.051, 4.052, 17.849], [6.611, 1.983, 18.399], [10.109, 3.036, 21.857], [8.478, 0.818, 18.343], [10.044, 8.581, 19.757], [3.133, 3.384, 19.716], [6.87, 7.152, 18.041], [4.859, 1.625, 22.336], [3.109, 8.287, 21.852], [1.358, 5.434, 23.862], [4.857, 5.434, 23.864], [5.871, 6.149, 16.526], [1.358, 1.624, 22.338], [8.359, 2.993, 23.812], [6.769, 10.477, 14.196], [6.856, 4.54, 17.693], [8.354, 5.434, 23.865], [6.606, 5.76, 22.049], [1.349, 7.148, 20.236], [6.611, 8.289, 21.851], [1.357, 8.242, 23.806], [6.61, 0.512, 22.049], [1.359, 0.183, 23.864], [3.181, 8.537, 19.709], [10.107, 4.288, 23.441], [3.908, 2.507, 17.787], [8.905, 5.694, 16.361], [8.356, 7.136, 20.208], [8.36, 1.625, 22.34], [10.106, 5.76, 22.051], [10.153, 4.682, 18.316], [0.951, 3.161, 16.349], [5.788, 8.123, 13.562], [6.775, 2.967, 16.714], [5.535, 9.561, 15.389], [-0.283, 9.825, 13.71], [9.277, 1.954, 13.902], [2.64, 7.813, 15.95], [8.192, 1.918, 16.405], [2.567, 7.076, 13.976], [6.031, 6.228, 13.227], [1.388, 9.593, 19.978], [6.463, 9.427, 12.212], [8.254, 0.832, 14.918], [4.11, 3.102, 11.585], [6.861, 6.419, 11.632], [1.064, 6.246, 16.291], [4.424, 5.406, 12.785], [9.754, 7.626, 14.83], [8.984, 9.975, 15.928], [3.07, 9.662, 10.108], [5.317, 2.893, 15.673]]}, "run_times": ["melt and quench of 2 cells with the learned potential PET-MAD, 64 runs (166 atoms): 2,006 to 6,921 s each on 4 vCPUs (AMD EPYC, Intel Xeon).", "r²SCAN relaxation, 128 runs (166 atoms): 451 to 1,874 s each on 16 vCPUs (AMD EPYC, Intel Xeon).", "HSE06 single point, 4 runs (166 atoms): 658 to 1,834 s each on 16 vCPUs (AMD EPYC, Intel Xeon)."]}